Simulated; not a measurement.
{"title": "Y dissolved in NiSi₂", "series": ["Guests in NiSi₂, on the Ni site", "Guests in NiSi₂, on the Si site", "Y in silicides, on a metal's site", "Y in silicides, on a non-metal's site"], "method": "Plane-wave PAW DFT in our DFT code, in a neutral periodic cell of the ideal crystal, of fixed size, at 0 K, with no zero-point energy or spin–orbit coupling. The learned potential PET-MAD-S 1.6 proposed starting structures, and gives none of the values. r²SCAN relaxed them with quicker settings: a 2×2×2 k-mesh, a smearing of 0.2 eV, coarser grids, larger cores for a host's late metals, and plane waves that fade out around 390 eV. r²SCAN's energies are single points at those structures, on a 5×5×5 mesh (interpolated from a coarser one) with that cutoff at 510 eV and a search for lower electronic and magnetic states, and are extrapolated from a smearing of 0.1 eV to none. PBEsol, RPBE and optB86b-vdW gave single points on the coarse mesh, with spin only where r²SCAN has moments and with those structures stretched to each one's own lattice, and take r²SCAN's correction for the mesh.", "definitions": "A solution energy is that of putting one guest atom in the crystal, and is positive where that costs energy. The guest comes from hexagonal close-packed Y. A removed host atom goes to a reservoir at either of two limits. Each is where the host meets that pure element (face-centred cubic Ni; diamond-cubic Si) or, if that comes first, where the other element's vacancies cost nothing. Each method has its own limits, which are named as in r²SCAN. These are outer bounds, which ignore antisites, the host's other compounds and any that the guest would form. A relaxation volume is by how much the defect would swell a free crystal, from the cell's pressure. The strain energy is roughly what that swelling would take off the solution energy, and hasn't been taken off. A route's highest saddle includes the making of any vacancy, and so is its activation energy in equilibrium, along its easiest direction. Routes and sites that aren't listed aren't compared, and may be lower.", "known_errors": "These solution energies haven't been checked against measurements. In compounds, activation energies were on average 51% off the measured ones, and 9 of 10 were too high. That misses our mark for the values. In tests, a final mesh 1.6 times as dense moved 9 solution energies by 0.03 eV on average (0.9% of their size, and 0.06 eV at most). Cells of twice the size moved 15 solution energies by 0.05 eV on average (1.4% of their size, and 0.19 eV at most). VASP in our DFT code's place moved 9 solution energies by 0.01 eV on average (0.3% of their size, and 0.03 eV at most).", "doubts": ["Some of these results are doubtful; see the notes after them."], "host": {"name": "NiSi₂", "structure": "fluorite", "space_group": "Fm-3m (225)", "r²SCAN lattice constants, Å": [5.386, 5.386, 5.386], "r²SCAN bulk modulus, GPa": 161, "supercell": "192 sites, at least 15.23 Å from their images", "formation energy, eV per atom": {"r²SCAN": -0.35, "PBEsol": -0.45, "RPBE": -0.31, "optB86b-vdW": -0.33}, "r²SCAN mean Bader charges, e": {"Ni": -0.97, "Si": 0.49}, "r²SCAN chemical potentials, in eV from the pure elements'": {"Ni-rich (where Si vacancies cost nothing)": {"Ni": -0.71, "Si": -0.17}, "Si-rich": {"Ni": -1.05, "Si": 0.0}}}, "sites": {"on the Ni site": {"solution energy, eV": {"against pure Ni": {"r²SCAN": 5.03, "PBEsol": 4.47, "RPBE": 4.13, "optB86b-vdW": 4.14}, "Ni-rich (where Si vacancies cost nothing)": {"r²SCAN": 4.32, "PBEsol": 4.47, "RPBE": 4.13, "optB86b-vdW": 4.14}, "Si-rich": {"r²SCAN": 3.98, "PBEsol": 3.11, "RPBE": 3.19, "optB86b-vdW": 3.16}}, "agreement": "r²SCAN, PBEsol, RPBE and optB86b-vdW put its value against pure Ni from 4.13 to 5.03 eV, a spread of 18% of r²SCAN's value.", "in r²SCAN": {"guest's nearest atoms' distances, Å": {"Si": [2.59, 2.59, 2.59, 2.8, 2.84, 2.84, 2.84, 3.09], "Ni": [3.14, 3.14, 3.14]}, "guest's Bader charge, e": 1.39, "guest's Bader volume, Å³": 14.1, "guest's moment, μB": 0.0, "relaxation volume, Å³": 22.8, "those distances in the perfect crystal, Å": {"Si": [2.33, 2.33, 2.33, 2.33, 2.33, 2.33, 2.33, 2.33]}, "guest's distance from the site, Å": 1.02, "largest move of a host atom, Å": 1.49, "strain energy of the fixed cell, eV": 0.1, "atoms around the guest (x y z from it, Å)": "Si 0.92 -0.92 -2.23; Si -2.23 -0.92 0.92; Si 0.92 2.23 0.92; Si 1.62 -1.61 1.62; Si -1.92 -0.82 -1.92; Si 0.83 1.93 -1.92; Si -1.92 1.93 0.83; Si -1.79 1.79 -1.79; Ni 2.17 -2.17 -0.66; Ni -0.66 -2.17 2.17; Ni 2.17 0.66 2.17"}}, "on the Si site": {"solution energy, eV": {"against pure Si": {"r²SCAN": 1.0, "PBEsol": 1.03, "RPBE": 0.77, "optB86b-vdW": 0.64}, "Ni-rich (where Si vacancies cost nothing)": {"r²SCAN": 0.83, "PBEsol": 0.35, "RPBE": 0.3, "optB86b-vdW": 0.15}, "Si-rich": {"r²SCAN": 1.0, "PBEsol": 1.03, "RPBE": 0.77, "optB86b-vdW": 0.64}}, "agreement": "r²SCAN, PBEsol, RPBE and optB86b-vdW put its value against pure Si from 0.64 to 1.03 eV, a spread of 39% of r²SCAN's value.", "in r²SCAN": {"guest's nearest atoms' distances, Å": {"Ni": [2.53, 2.53, 2.53, 2.53], "Si": [2.79, 2.79, 2.79, 2.79, 2.79, 2.8]}, "guest's Bader charge, e": 1.52, "guest's Bader volume, Å³": 13.0, "guest's moment, μB": 0.0, "relaxation volume, Å³": 16.9, "those distances in the perfect crystal, Å": {"Ni": [2.33, 2.33, 2.33, 2.33], "Si": [2.69, 2.69, 2.69, 2.69, 2.69, 2.69]}, "guest's distance from the site, Å": 0.0, "largest move of a host atom, Å": 0.2, "strain energy of the fixed cell, eV": 0.06, "atoms around the guest (x y z from it, Å)": "Ni -1.46 -1.46 -1.46; Ni -1.46 1.46 1.46; Ni 1.46 1.46 -1.46; Ni 1.46 -1.46 1.46; Si 0.00 0.00 -2.79; Si -2.79 0.00 0.00; Si 0.00 -2.79 0.00; Si 0.00 0.00 2.79; Si 0.00 2.79 0.00; Si 2.80 0.00 0.00"}}}, "compared": {"Ni-rich (where Si vacancies cost nothing)": {"lowest of these sites": {"r²SCAN": "Si site", "PBEsol": "Si site", "RPBE": "Si site", "optB86b-vdW": "Si site"}, "each route's highest saddle over the guest on its lowest site, eV": {"by Ni vacancies": {"PBEsol": 7.3, "RPBE": 6.59, "optB86b-vdW": 6.71}}}, "Si-rich": {"lowest of these sites": {"r²SCAN": "Si site", "PBEsol": "Si site", "RPBE": "Si site", "optB86b-vdW": "Si site"}, "each route's highest saddle over the guest on its lowest site, eV": {"by Ni vacancies": {"PBEsol": 3.91, "RPBE": 4.24, "optB86b-vdW": 4.25}}}}, "notes_on_the_results": {"doubts": ["The route by Ni vacancies has doubts, which its own record lists."]}, "run_times": ["r²SCAN relaxation of the perfect supercell, in our DFT code (192 atoms): 103 s on 16 vCPUs (AMD EPYC).", "r²SCAN single points at the full cutoff, on the fine mesh with a search for lower electronic states, and on the coarse mesh, in our DFT code, 3 runs (192 atoms): 62 to 70 s each on one H100.", "single points in PBEsol, RPBE, optB86b-vdW, in our DFT code, 3 runs (192 atoms): 13 s each on one H100.", "relaxations of a reference crystal or molecule in each functional, in our DFT code, 8 runs (1 to 8 atoms): 6 to 19 s each on 8 vCPUs (AMD EPYC).", "a search for single sites' forms with the learned potential PET-MAD-S 1.6, which only proposes structures (192 atoms): 258 s on 4 vCPUs (AMD EPYC).", "r²SCAN relaxations of one site, in our DFT code, 2 runs (192 atoms): 207 to 513 s each on 8 vCPUs (AMD EPYC 9755).", "a search for single sites' forms with the learned potential PET-MAD-S 1.6, which only proposes structures (192 atoms): 203 s on 8 vCPUs (AMD EPYC)."]}